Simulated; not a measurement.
{"formula": "BiAuS2", "space_group": "Cm", "property": "electric field gradients and quadrupole couplings", "method": {"name": "r²SCAN+rVV10", "program": "dft", "known_error": "These runs use's own PAW data, which differ from the ground state's."}, "notes": ["Spin–orbit coupling is left out, which can move the gradients at and beside Bi and Au. In our tests it moved some heavy elements' by next to nothing, and Bi's in Bi₂Se₃ by over half.", "The remaining notes are on the crystal's structure and ground state.", "Without spin–orbit coupling, the gap in r²SCAN+rVV10 of a compound of Pb, Bi or Po can be far wider than the real one, as it is in PbTe and Bi₂Te₃.", "With spin–orbit coupling a gap in r²SCAN+rVV10 is usually too narrow, so it needn't be nearer the real one than the gap without."], "caution": "Some of these results are doubtful; see the notes after them.", "values": {"sites": {"Bi1": {"Vzz_1e21_V_per_m2": 17.4, "asymmetry": 0.86, "Vzz_axis": "at 63° to its shortest bond (to S)", "isotope": "209Bi", "quadrupole_coupling_size_MHz": 178, "highest_NQR_line_MHz": 27.8}, "Bi2": {"Vzz_1e21_V_per_m2": -19.1, "asymmetry": 0.39, "Vzz_axis": "at 59° to its shortest bond (to S)", "isotope": "209Bi", "quadrupole_coupling_size_MHz": 195, "highest_NQR_line_MHz": 32.1}, "Au": {"Vzz_1e21_V_per_m2": -45.0, "asymmetry": 0.37, "isotope": "197Au", "quadrupole_coupling_size_MHz": 595, "highest_NQR_line_MHz": 304}, "S1": {"Vzz_1e21_V_per_m2": -6.38, "asymmetry": 0.26, "isotope": "33S", "quadrupole_coupling_size_MHz": 10.7, "highest_NQR_line_MHz": 5.41}, "S2": {"Vzz_1e21_V_per_m2": -4.55, "asymmetry": 0.91, "isotope": "33S", "quadrupole_coupling_size_MHz": 7.64, "highest_NQR_line_MHz": 4.31}, "S3": {"Vzz_1e21_V_per_m2": -10.3, "asymmetry": 0.15, "isotope": "33S", "quadrupole_coupling_size_MHz": 17.3, "highest_NQR_line_MHz": 8.68}}}, "structure": {"cell": {"a": 12.49, "b": 7.554, "c": 4.172, "beta": 98.77}, "sites": [["Bi", "2a", 0, 0, 0], ["Bi", "2a", 0.4176, 0, 0.0105], ["Au", "4b", 0.162, 0.2574, 0.3761], ["S", "2a", 0.1739, 0, 0.6976], ["S", "2a", 0.6329, 0, 0.0329], ["S", "4b", 0.3971, 0.2639, 0.596]], "relaxed_in": "r²SCAN+rVV10", "starting_structure": "a calculated one from the Alexandria database"}, "ground_state": {"method": "r²SCAN+rVV10", "program": "dft", "energy_above_hull_meV_per_atom": 69, "magnetic_order": "none"}, "notes_on_the_results": {"notes": ["The gradients are for atoms at rest. Vzz is the tensor's principal value of largest size. A coupling is the size of eQVzz/h, for the isotope's tabulated quadrupole moment Q (Stone, IAEA, INDC(NDS)-0833, 2021, and for Bi arXiv:2503.19488). A site's number counts its element's sites in the structure's order.", "By Löwdin's projections in the DFT code, Bi1's p orbital along the axis of Vzz holds 0.73 electrons, and the two across it 0.80 each on average; Bi2's p orbital along the axis of Vzz holds 0.81 electrons, and the two across it 0.72 each on average. These counts move charge from anions to cations, so they compare only between sites with like neighbours, and to about 0.03 electron. In our tests an imbalance of under 0.2 electron followed the gradient poorly.", "The gradient at Au is less sure than the known error says. Those of linear gold(I) were 11 to 38% too small, and those of square-planar gold(III) up to 1.9 mm/s off, most of all where the measured one is near zero.", "Where the asymmetry is near 1, Vzz's sign and axis say little.", "The remaining notes are on the crystal's structure and ground state.", "Another structure of this formula, one built by analogy with a form of AgBiS₂, in space group P3_221, lies 13 meV per atom below the crystal."]}, "run_times": {"this_property": ["r²SCAN+rVV10 single point with electric field gradients (8 atoms, 210 k-points): 18 s on 4 vCPUs (Intel Xeon).", "r²SCAN+rVV10 single point (8 atoms, 210 k-points): 36 s on 4 vCPUs (AMD EPYC).", "Together these used 3.6 vCPU-minutes."]}}